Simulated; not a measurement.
{"material": "Cmcm BaPd(010) on P4/mmm CoPt(101)", "family": "joints between two conductors", "design": {"substrate": "CoPt", "film": "BaPd", "fit": 1}, "method": "One abrupt interface between two stoichiometric slabs in vacuum, at 0 K, with the film strained to the substrate. Indices are on the axes of each space group's standard setting. Each crystal was relaxed beforehand in r²SCAN+rVV10 in VASP. The learned potential PET-MAD ranked its faces and endings, and with D3 chose the arrangement, and but for magnetic metals and some other magnets set the film's thinning and inner displacements and each slab's far face, which DFT holds as they are. r²SCAN+rVV10 in our DFT code (PAW, 480 eV, dipole correction) relaxed up to 6 Å on each side of the interface, and the same atoms of each slab alone, for up to three pairs of endings. The values are those of the pair with the highest work of separation less the cost of its two cuts, which is the potential's less what the bare slabs gain in DFT.", "check_against_measurements": {"summary": "The works were compared with published values for 30 pairs. The 6 pairs of solid elements, whose values rest on estimated surface energies, were 0.27 J/m² off (root mean square), but the 24 of a metal on a carbide, nitride or boride, mostly measured as liquid drops and then raised by 28% (the median by which the solid metals' calculated surface energies exceed their liquids' measured surface tensions), were 1.3 J/m² too high on average, and their differences hardly beat predicting none (1.15 against 1.26 J/m²). The work functions of 41 faces, nearly all of elements, were 0.31 eV off, and 0.11 eV too low on average. Works between other compounds, and the distance, are unchecked. About a fifth of the library was added after this comparison: most of its magnets, ordered alloys and semimetals, every crystal of over 24 atoms, and those with Pr, Nd or a noble gas.", "properties": {"work of separation": {"bar": "missed, with an error in a change of 1.18 J/m², against a bar of 0.45 and 1.44 for predicting no change", "least_change_taken_as_resolved": "1.45 J/m²"}, "contact potential": {"bar": "missed, with an error in a change of 0.41 eV, against a bar of 0.30 and 0.82 for predicting no change", "least_change_taken_as_resolved": "0.45 eV"}}}, "warnings": ["Nothing tests how far the two crystals would react in time, or whether this interface could be grown. Other faces, endings or oxygen contents can give very different values."], "substrate": {"formula": "CoPt", "space_group": "P4/mmm", "lattice_lengths_A": [2.672, 2.672, 3.711], "face": "(101)", "cells_in_the_ending": 1, "outer_planes_before_relaxing": "CoPt, CoPt at 2.2 Å", "on_the_relaxed_bare_face": "each element's outermost atom lies at a depth of 0.0 Å for Pt and 0.1 Å for Co", "bare_work_function_eV": 5.11}, "film": {"formula": "BaPd", "space_group": "Cmcm", "lattice_lengths_A": [4.395, 11.812, 4.611], "face": "(010)", "cells_in_the_ending": 1, "outer_planes_before_relaxing": "Ba, Pd at 0.8 Å, Pd at 2.5 Å", "on_the_relaxed_bare_face": "each element's outermost atom lies at a depth of 0.0 Å for Ba and 1.0 Å for Pd", "note": "The lattice lengths are the unstrained crystal's, and the bare levels the strained film's.", "bare_work_function_eV": 2.16}, "fit": "3 cells of BaPd(010) on 5 of CoPt(101), with [001] along [10-1], in 61.1 Å² and 84 atoms; the film is strained by +1.3% and −0.8% in the plane and −0.1% along its normal", "values": {"work_of_separation_J_per_m2": 1.79, "shortest_distance_across_A": 2.78, "contact_potential_eV": -2.95}, "standard_errors": {}, "definitions": {"work_of_separation_J_per_m2": "The energy to part the interface into two relaxed slabs, with the film still strained.", "shortest_distance_across_A": "The shortest distance between an atom of the substrate and one of the film.", "contact_potential_eV": "The film's work function less the substrate's, on the bare faces that join."}, "search": ["the learned potential PET-MAD, with D3's dispersion, relaxed 32 placings, and has a work of separation of 2.22 J/m² for this one", "CoPt ends, before relaxing and in one cell of its face, in CoPt, CoPt at 2.2 Å", "BaPd ends, before relaxing and in one cell of its face, in Ba, Pd at 0.8 Å, Pd at 2.5 Å", "CoPt's (101) is (111) on the fcc-like axes that are often used for it", "the potential has no spin, and was given Ni in place of Co", "in the search, ferromagnetic CoPt kept its bulk's structure throughout"], "other_endings": [], "bonding": "shortest distance across 2.78 Å (Pd–Pt, the film's atom first); contacts within 1.17 times their covalent radii and 0.7 Å of both atoms' shortest: Pd–Pt 8.2 per nm² at 2.78–3.13 Å, Ba–Co 8.2 per nm² at 2.88–3.29 Å, Pd–Co 3.3 per nm² at 2.99–3.00 Å, Ba–Pt 8.2 per nm² at 3.07–3.52 Å", "structure": {"cell_A": [[0.0, 4.573, 0.0], [-13.359, 0.0, 0.0], [0.0, 0.0, 35.84]], "symbols": "Co Pt Co Pt Co Pt Co Pt Co Pt Co Pt Co Pt Co Pt Co Pt Co Pt Co Pt Co Pt Co Pt Co Pt Co Pt Co Pt Co Pt Co Pt Co Pt Co Pt Co Pt Co Pt Co Pt Co Pt Co Pt Co Pt Co Pt Co Pt Co Pt Co Pt Ba Pd Pd Ba Ba Pd Pd Ba Ba Pd Pd Ba Ba Pd Pd Ba Ba Pd Pd Ba Ba Pd Pd Ba", "substrate_atoms": 60, "positions_from_the_learned_potential_A": [[-10.69, 1.34, 6.85], [-9.35, 3.63, 6.85], [-10.69, 2.9, 9.02], [-9.35, 0.62, 9.02], [-10.69, 4.46, 11.19], [-9.35, 2.18, 11.19], [-10.69, 1.45, 13.36], [-9.35, 3.74, 13.36], [-10.69, 3.01, 15.53], [-9.35, 0.73, 15.53], [-10.69, 0.0, 17.7], [-9.35, 2.29, 17.7], [-8.02, 1.34, 6.85], [-6.68, 3.63, 6.85], [-8.02, 2.9, 9.02], [-6.68, 0.62, 9.02], [-8.02, 4.46, 11.19], [-6.68, 2.18, 11.19], [-8.02, 1.45, 13.36], [-6.68, 3.74, 13.36], [-8.02, 3.01, 15.53], [-6.68, 0.73, 15.53], [-8.02, 0.0, 17.7], [-6.68, 2.29, 17.7], [-5.34, 1.34, 6.85], [-4.01, 3.63, 6.85], [-5.34, 2.9, 9.02], [-4.01, 0.62, 9.02], [-5.34, 4.46, 11.19], [-4.01, 2.18, 11.19], [-5.34, 1.45, 13.36], [-4.01, 3.74, 13.36], [-5.34, 3.01, 15.53], [-4.01, 0.73, 15.53], [-5.34, 0.0, 17.7], [-4.01, 2.29, 17.7], [-2.67, 1.34, 6.85], [-1.34, 3.63, 6.85], [-2.67, 2.9, 9.02], [-1.34, 0.62, 9.02], [-2.67, 4.46, 11.19], [-1.34, 2.18, 11.19], [-2.67, 1.45, 13.36], [-1.34, 3.74, 13.36], [-2.67, 3.01, 15.53], [-1.34, 0.73, 15.53], [-2.67, 0.0, 17.7], [-1.34, 2.29, 17.7], [0.0, 1.34, 6.85], [-12.02, 3.63, 6.85], [0.0, 2.9, 9.02], [-12.02, 0.62, 9.02], [0.0, 4.46, 11.19], [-12.02, 2.18, 11.19], [0.0, 1.45, 13.36], [-12.02, 3.74, 13.36], [0.0, 3.01, 15.53], [-12.02, 0.73, 15.53], [0.0, 0.0, 17.7], [-12.02, 2.29, 17.7], [-6.71, 2.91, 28.99], [-4.49, 0.63, 28.0], [-4.48, 2.92, 26.5], [-6.72, 0.63, 25.67], [-4.46, 2.92, 23.1], [-6.71, 0.66, 22.4], [-6.71, 2.96, 20.45], [-8.9, 0.65, 20.16], [-11.17, 2.91, 28.99], [-8.94, 0.63, 28.0], [-8.94, 2.92, 26.5], [-11.17, 0.63, 25.67], [-8.95, 2.91, 23.09], [-11.15, 0.62, 22.35], [-11.1, 3.06, 20.16], [-0.03, 0.7, 20.16], [-2.26, 2.91, 28.99], [-0.04, 0.63, 28.0], [-0.03, 2.92, 26.5], [-2.26, 0.63, 25.67], [-0.04, 2.93, 23.07], [-2.27, 0.63, 22.33], [-2.34, 3.04, 20.15], [-4.52, 0.64, 20.16]], "relaxed_positions_A": [[-10.69, 1.34, 6.85], [-9.35, 3.63, 6.85], [-10.69, 2.9, 9.02], [-9.35, 0.62, 9.02], [-10.69, 4.46, 11.19], [-9.35, 2.18, 11.19], [-10.66, 1.44, 13.35], [-9.35, 3.73, 13.37], [-10.71, 2.97, 15.52], [-9.36, 0.7, 15.56], [-10.79, -0.08, 17.65], [-9.37, 2.39, 17.72], [-8.02, 1.34, 6.85], [-6.68, 3.63, 6.85], [-8.02, 2.9, 9.02], [-6.68, 0.62, 9.02], [-8.02, 4.46, 11.19], [-6.68, 2.18, 11.19], [-8.04, 1.43, 13.34], [-6.68, 3.73, 13.35], [-8.01, 2.98, 15.54], [-6.68, 0.79, 15.47], [-7.89, -0.12, 17.51], [-6.68, 2.21, 17.9], [-5.34, 1.34, 6.85], [-4.01, 3.63, 6.85], [-5.34, 2.9, 9.02], [-4.01, 0.62, 9.02], [-5.34, 4.46, 11.19], [-4.01, 2.18, 11.19], [-5.32, 1.44, 13.34], [-4.01, 3.74, 13.37], [-5.35, 2.98, 15.54], [-4.0, 0.7, 15.56], [-5.46, -0.12, 17.5], [-3.99, 2.38, 17.72], [-2.67, 1.34, 6.85], [-1.34, 3.63, 6.85], [-2.67, 2.9, 9.02], [-1.34, 0.62, 9.02], [-2.67, 4.46, 11.19], [-1.34, 2.18, 11.19], [-2.69, 1.44, 13.35], [-1.34, 3.73, 13.34], [-2.65, 2.97, 15.52], [-1.34, 0.73, 15.47], [-2.58, -0.08, 17.65], [-1.35, 2.25, 17.75], [0.0, 1.34, 6.85], [-12.02, 3.63, 6.85], [0.0, 2.9, 9.02], [-12.02, 0.62, 9.02], [0.0, 4.46, 11.19], [-12.02, 2.18, 11.19], [-0.0, 1.43, 13.32], [-12.02, 3.73, 13.34], [-0.0, 2.96, 15.5], [-12.02, 0.74, 15.47], [0.01, -0.16, 17.42], [-12.01, 2.24, 17.75], [-6.71, 2.93, 29.09], [-4.49, 0.65, 28.1], [-4.48, 2.93, 26.61], [-6.71, 0.64, 25.77], [-4.46, 2.93, 23.22], [-6.71, 0.65, 22.48], [-6.71, 2.94, 20.64], [-8.89, 0.66, 20.2], [-11.16, 2.93, 29.09], [-8.94, 0.65, 28.1], [-8.94, 2.93, 26.61], [-11.17, 0.64, 25.77], [-8.97, 2.92, 23.22], [-11.16, 0.6, 22.38], [-11.09, 3.03, 20.26], [-0.03, 0.67, 20.18], [-2.26, 2.93, 29.09], [-0.04, 0.65, 28.1], [-0.03, 2.93, 26.61], [-2.26, 0.64, 25.77], [-0.04, 2.94, 23.17], [-2.26, 0.61, 22.37], [-2.33, 3.02, 20.24], [-4.53, 0.65, 20.2]], "largest_force_eV_per_A": 0.058}, "run_times": ["structure search with the learned potential PET-MAD and D3 (84 atoms): 127 s on 16 vCPUs (AMD EPYC).", "r²SCAN+rVV10 relaxation of a slab in our DFT code (84 atoms): 1,542 s on 16 vCPUs (AMD EPYC).", "r²SCAN+rVV10 single point of a slab in our DFT code (84 atoms): 770 s on 60 vCPUs (AMD EPYC).", "r²SCAN+rVV10 relaxation of a slab in our DFT code (60 atoms): 193 s on 16 vCPUs (AMD EPYC).", "r²SCAN+rVV10 single point of a slab in our DFT code (60 atoms): 444 s on 16 vCPUs (AMD EPYC).", "r²SCAN+rVV10 relaxation of a slab in our DFT code (24 atoms): 57 s on 16 vCPUs (AMD EPYC).", "r²SCAN+rVV10 single point of a slab in our DFT code (24 atoms): 153 s on 16 vCPUs (AMD EPYC)."]}